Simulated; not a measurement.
{"formula": "NdMoReO8", "space_group": "P2_1/c", "property": "Bader charges", "method": {"name": "r²SCAN, with Bader's analysis of the density", "program": "our DFT code", "known_error": "In our tests on ten compounds of lanthanides with 4f in the core, our DFT code's charge on the lanthanide was 0.03 to 0.08 e higher than VASP's, and no other element's differed by more."}, "notes": ["Sites are numbered by element in the order of the structure's list, and are given only where an element's atoms differ by 0.05 e or more.", "A Bader charge is not an oxidation state: in a salt it's usually smaller, and in an alloy it also counts how the atoms share the space.", "Our own script averages the atoms' charges, and gives any maximum of the density on a bond between two like atoms of a non-metal or metalloid to those atoms.", "The values leave out spin–orbit coupling.", "The remaining notes are on the crystal's structure and ground state.", "Nd is calculated as trivalent, with its 4f electrons held in the core, so their moment and levels are left out. Its PAW file is pslibrary's, regenerated with an added f projector that was set by agreement with VASP.", "The gap in r²SCAN is usually too narrow, but the 4f levels that are left out, above all Pr's and Tb's, can really lie inside a wide gap, and make the real one narrower still.", "The ground state's values with spin–orbit coupling are our DFT code's without it, plus the changes that VASP finds in r²SCAN, since our DFT code can't add it with our PAW files that hold 4f electrons in the core."], "values": {"mean_charges_e": {"Nd": 2.38, "Mo": 2.75, "Re": 2.98, "O": -1.01}, "charges_of_unlike_sites_e": {"O1": -1.07, "O2": -1.07, "O3": -1.07, "O4": -0.97, "O5": -0.95, "O6": -0.98, "O7": -0.92, "O8": -1.08}, "mean_basin_volumes_Å3": {"Nd": 16.4, "Mo": 11.4, "Re": 11.9, "O": 17.7}}, "structure": {"cell": {"a": 6.214, "b": 9.854, "c": 13.16, "beta": 111.43}, "sites": [["Nd", "4e", 0.1809, 0.2383, 0.3754], ["Mo", "4e", 0.1547, 0.6647, 0.921], ["Re", "4e", 0.3726, 0.0093, 0.1533], ["O", "4e", 0.052, 0.1751, 0.5167], ["O", "4e", 0.077, 0.7219, 0.3093], ["O", "4e", 0.1656, 0.0004, 0.3725], ["O", "4e", 0.1577, 0.6033, 0.6513], ["O", "4e", 0.3034, 0.0755, 0.0238], ["O", "4e", 0.3638, 0.0745, 0.8078], ["O", "4e", 0.3933, 0.1376, 0.245], ["O", "4e", 0.4268, 0.7115, 0.0168]], "relaxed_in": "r²SCAN", "starting_structure": "a measured one from the Crystallography Open Database"}, "ground_state": {"method": "r²SCAN", "program": "our DFT code", "energy_above_hull_meV_per_atom": 0, "magnetic_order_without_4f_moments": "none"}, "notes_on_the_results": {"notes": ["The basins leave out 3% of the cell, where the density is under 0.001 electrons per bohr³."]}, "run_times": {"this_property": ["Our DFT code, r²SCAN single point with Bader charges (44 atoms, 60 k-points): 41 s on 16 vCPUs (AMD EPYC)."]}}